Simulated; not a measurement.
{"formula": "La3ZnAl", "space_group": "Cmcm", "property": "Bader charges", "method": {"name": "r²SCAN, with Bader's analysis of the density", "program": "our DFT code", "known_error": "In our tests on over 100 crystals, our DFT code's and VASP's mean charges of an element differed by 0.01 e in the median, and by about 0.3 e at most, in perchlorates, where our DFT code's match a calculation with all the electrons."}, "notes": ["Sites are numbered by element in the order of the structure's list, and are given only where an element's atoms differ by 0.05 e or more.", "A Bader charge is not an oxidation state: in a salt it's usually smaller, and in an alloy it also counts how the atoms share the space.", "Our own script averages the atoms' charges, and gives any maximum of the density on a bond between two like atoms of a non-metal or metalloid to those atoms.", "Electrons between the atoms, as in an electride, count as an atom's unless the density has a maximum there.", "The remaining notes are on the crystal's structure and ground state.", "r²SCAN can give a metal moments that are too large, or that the real one lacks, and can choose the wrong order."], "caution": "The crystal's structure or ground state is in some doubt; see the notes after the results.", "structure": {"cell": {"a": 5.465, "b": 19.682, "c": 5.46}, "sites": [["La", "4c", 0, 0.0655, 0.25], ["La", "4c", 0, 0.2491, 0.25], ["La", "4c", 0, 0.4319, 0.25], ["Zn", "4c", 0, 0.655, 0.25], ["Al", "4c", 0, 0.8438, 0.25]], "relaxed_in": "r²SCAN", "starting_structure": "a calculated one from the Alexandria database"}, "values": {"mean_charges_e": {"La": 0.81, "Zn": -1.04, "Al": -1.38}, "charges_of_unlike_sites_e": {"La1": 0.66, "La2": 1.09, "La3": 0.67}, "mean_basin_volumes_Å3": {"La": 29.1, "Zn": 27.4, "Al": 32.2}}, "ground_state": {"method": "r²SCAN", "program": "our DFT code", "energy_above_hull_meV_per_atom": 43, "magnetic_order": "ferromagnetic", "kind_of_order_is_decided_in_this_method": false}, "notes_on_the_results": {"notes": ["The remaining notes are on the crystal's structure and ground state.", "The magnetic order is undecided, since a rougher run with opposed spins, which are slight within the atomic spheres, ended near or below parallel spins and wasn't followed up."]}, "run_times": {"this_property": ["Our DFT code, r²SCAN single point with Bader charges (10 atoms, 336 k-points, spin-polarised): 46 s on 16 vCPUs (AMD EPYC)."]}}